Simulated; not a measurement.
{"formula": "Y4Bi2SbAs", "space_group": "P2/m", "property": "relaxed structure and formation energy", "method": {"name": "r²SCAN+rVV10", "program": "dft"}, "notes": ["A learned potential took the relaxation's first steps, and DFT finished it. No distortion of lower symmetry was looked for, except any that an order of spins or orbitals brings, so the crystal may be unstable against one.", "The values with spin–orbit coupling rest on a further run, with no atom moved. All the others leave it out.", "The hull is built from a list of measured and predicted phases of these elements, in the same method. Most of those were relaxed by a learned potential and then loosely by DFT, which in a few left the potential's cell as it was.", "In our tests the cohesive energies of 22 transition metals missed by 0.4 eV per atom on average, and a compound carries its elements' errors in proportion.", "Without spin–orbit coupling, which lowers free atoms of Tl, Pb, Bi and Po, the cohesive energy is too high.", "The states at the Fermi level are averaged over about 0.1 eV.", "A label such as Y1 counts that element's sites, in the structure's order.", "Our list of phases has no other structure of this formula, so none was compared."], "values": {"formation_energy_eV_per_atom": -1.351, "energy_above_hull_meV_per_atom": 28, "cohesive_energy_eV_per_atom": 4.89, "band_gap_eV": 0.0, "states_at_fermi_level_per_eV_per_atom": 0.12, "unenhanced_sommerfeld_coefficient_mJ_per_K2_per_mol_of_atoms": 0.28, "density_g_per_cm3": 6.95, "volume_Å3_per_atom": 28.98, "magnetic_order": "none", "formation_energy_with_spin_orbit_eV_per_atom": -1.345, "band_gap_with_spin_orbit_eV": 0.0, "states_at_fermi_level_with_spin_orbit_per_eV_per_atom": 0.14, "dimensions_of_bonding": 3, "is_polar": false, "nearest_neighbours_Å": {"Y–As": 2.97, "Y–Sb": 3.05, "Y–Bi": 3.09}, "neighbours": {"Y1": "1 As at 2.97 Å, 2 Sb at 3.05 Å and 3 Bi (2 at 3.09 and 1 at 3.17 Å)", "Y2": "2 As at 2.98 Å, 1 Sb at 3.05 Å and 3 Bi (1 at 3.09 and 2 at 3.16 Å)", "Bi1": "6 Y (4 at 3.16 and 2 at 3.17 Å) [octahedron, angles 86 to 94°]", "Bi2": "6 Y at 3.09 Å [octahedron, angles 86 to 94°]", "Sb": "6 Y at 3.05 Å [octahedron, angles 87 to 93°]", "As": "6 Y (2 at 2.97 and 4 at 2.98 Å) [AsY₆ octahedron, angles 87 to 93°]"}, "lowest_mixture_of_other_formulas": [{"formula": "YBi", "space_group": "Fm-3m", "share_of_atoms": 0.438, "formation_energy_eV_per_atom": -1.141, "structure_is_from": "the Materials Project"}, {"formula": "Y5BiSb4", "space_group": "R-3m", "share_of_atoms": 0.312, "formation_energy_eV_per_atom": -1.352, "structure_is_by_analogy": true}, {"formula": "YAs", "space_group": "Fm-3m", "share_of_atoms": 0.25, "formation_energy_eV_per_atom": -1.831, "structure_is_from": "the Materials Project"}], "energy_above_that_mixture_meV_per_atom": 28}, "structure": {"cell": {"a": 7.518, "b": 4.332, "c": 7.542, "beta": 109.32}, "sites": [["Y", "2m", 0.2546, 0, 0.7389], ["Y", "2n", 0.2631, 0.5, 0.2662], ["Bi", "1a", 0, 0, 0], ["Bi", "1e", 0.5, 0.5, 0], ["Sb", "1f", 0, 0.5, 0.5], ["As", "1g", 0.5, 0, 0.5]], "relaxed_in": "r²SCAN+rVV10", "before_relaxation": {"source": "a calculated one from the Alexandria database", "space_group": "P2/m", "cell": {"a": 7.563, "b": 4.348, "c": 7.599, "beta": 109.19}, "sites": [["Y", "2m", 0.2544, 0, 0.7376], ["Y", "2n", 0.2643, 0.5, 0.2681], ["Bi", "1a", 0, 0, 0], ["Bi", "1e", 0.5, 0.5, 0], ["Sb", "1f", 0, 0.5, 0.5], ["As", "1g", 0.5, 0, 0.5]]}}, "notes_on_the_results": {"notes": ["The formation energy is relative to hcp Y (ferromagnetic in r²SCAN+rVV10, unlike the real metal; the moments lower that metal by about 40 meV per Y atom), rhombohedral Bi, rhombohedral Sb and grey As.", "No lower state came from starting with parallel spins.", "Its electrons could fill whole bands, but these overlap the next by at least 1.00 eV."], "on_the_method": {"known_error": "On compounds with a large volume per atom in our tests, it missed measured formation enthalpies by 0.06 eV per atom and volumes by 1.7% on average. Its competing phases and elements may have used any of our builds. Put on one zero, their energies agreed within 0.13 meV per atom in nine of ten, but about one magnetic run in fifty ended in another state."}}, "run_times": {"relaxation_and_ground_state": ["The learned potential PET-MAD, first guess at the structure, which DFT may not use (8 atoms): 12 s on 4 vCPUs (AMD EPYC).", "r²SCAN+rVV10 single point, 2 runs (8 atoms): 13 s (128 k-points, light settings) and 15 s (48 k-points, spin-polarised) on 4 vCPUs (AMD EPYC).", "r²SCAN+rVV10 single point, 3 runs (8 atoms): from 7 s (128 k-points, spin-polarised, light settings) to 11 s (384 k-points) on 16 vCPUs (AMD EPYC), summing to 26 s.", "r²SCAN+rVV10 relaxation (8 atoms, 168 k-points, 5 steps): 11 s on 16 vCPUs (AMD EPYC).", "r²SCAN+rVV10 single point with band energies (8 atoms, 224 k-points, bands at 297 k-points): 12 s on 16 vCPUs (AMD EPYC).", "r²SCAN+rVV10 single point with density of states (8 atoms, 80 k-points, 640-point k-mesh for the density of states): 8 s on 16 vCPUs (AMD EPYC).", "r²SCAN+rVV10+SOC single point with density of states (8 atoms, 80 k-points, 640-point k-mesh for the density of states): 28 s on 16 vCPUs (AMD EPYC).", "Together these used 25 vCPU-minutes."]}}